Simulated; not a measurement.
{"formula": "Ba3Cu4Ga2", "space_group": "C2/m", "property": "orbital make-up of the electronic states", "method": {"name": "r²SCAN, with Löwdin's projections of the states", "program": "our DFT code", "known_error": "In our tests on 61 crystals, our DFT code and VASP agreed within 0.05 eV on a centre and 1 point on a share nine times in ten, but another choice of orbitals often changes a share by 10 to 60% of itself, and typically moves a centre by 0.1 eV, or by 0.3 for an early metal's d and 0.7 for a metal's p."}, "notes": ["Our DFT code projects the states on free atoms' orbitals, made orthogonal by Löwdin's method, and our own script averages over energy, so counts and shares are approximate.", "A shell's centre is the mean energy of the middle 80% of its filled states, over all its element's atoms, and its marks are the means around their 10% and 90% points. Its count includes its share of the bonds, so a formally empty shell has one too.", "Energies are from the Fermi level, and states are counted down to −12 eV, or −17 for Ba 5p, Ga 4s and Ga 4p. A shell may have gaps between its marks, so its centre is a mean and needn't be a level. Weight in a distant band can pull a mark far out, and the centre too.", "Densities of states are of both spins, and are converged to about 5%, except beside narrow peaks and in dips. Those at the Fermi level are averaged over about 0.1 eV, so beside a steep edge they take in its tail.", "The rest of the states lies in shells that aren't named, such as most elements' outer s, or in no orbital, as between the atoms. Most metals' empty p shells aren't projected on, so their neighbours' counts and shares take in part of that weight.", "The empty d shell of Ba is projected on for the shares, and not for the counts.", "The d shell of Ba is wide enough to take in part of the neighbours' states, so its weight at the Fermi level can be too high.", "These states are calculated without spin–orbit coupling, which would split Ba 5p."], "structure": {"cell": {"a": 11.619, "b": 4.317, "c": 9.284, "beta": 100.36}, "sites": [["Ba", "2a", 0, 0, 0], ["Ba", "4i", 0.3881, 0, 0.6109], ["Cu", "4i", 0.1244, 0, 0.6925], ["Cu", "4i", 0.2594, 0, 0.9326], ["Ga", "4i", 0.3069, 0, 0.2077]], "relaxed_in": "r²SCAN", "starting_structure": "a calculated one from the Alexandria database"}, "values": {"filled_shells": {"Ba 5p": {"electrons_per_atom": 6.0, "centre_eV": -14.14, "lower_mark_eV": -14.5, "upper_mark_eV": -13.8}, "Cu 3d": {"electrons_per_atom": 9.8, "centre_eV": -3.03, "lower_mark_eV": -3.8, "upper_mark_eV": -2.3}, "Ga 4s": {"electrons_per_atom": 1.5, "centre_eV": -6.31, "lower_mark_eV": -7.9, "upper_mark_eV": -1.7}, "Ga 4p": {"electrons_per_atom": 3.2, "centre_eV": -2.11, "lower_mark_eV": -5.1, "upper_mark_eV": -0.2}}, "states_at_the_fermi_level_per_eV_per_atom": 0.6, "mean_states_per_eV_per_atom_in_ranges_from_the_fermi_level": {"−1.5 to 0 eV": 0.51, "−0.3 to 0 eV": 0.61, "0 to 0.3 eV": 0.5, "0 to 1.5 eV": 0.63}, "shares_at_the_fermi_level_percent": {"Ba 5d": 41, "Ga 4p": 32, "Cu 3d": 10, "Ga 4s": 2, "the rest": 15}, "states_at_the_fermi_level_per_eV_per_atom_of_its_element": {"Ba 5d": 0.74, "Cu 3d": 0.14, "Ga 4s": 0.057, "Ga 4p": 0.87}}, "ground_state": {"method": "r²SCAN", "program": "our DFT code", "energy_above_hull_meV_per_atom": 39, "magnetic_order": "none"}, "notes_on_the_results": {"notes": ["Within 1.5 eV of the Fermi level the density of states, per eV and atom and averaged over about 0.1 eV, is highest (0.86) at the upper end of that range. Within 1.5 eV of the Fermi level it is lowest (0.34) at −0.90 eV."]}, "run_times": {"this_property": ["Our DFT code, r²SCAN single point with density of states, 2 runs (9 atoms, 324 k-points, 2,048-point k-mesh for the density of states): 60 to 77 s each on 16 vCPUs (AMD EPYC).", "Of these, the runs added for the analysis of the shells (methods run: r²SCAN) used 16 vCPU-minutes.", "Of these, the runs added for the analysis of the Fermi level (methods run: r²SCAN) used 21 vCPU-minutes.", "A calculation may also rest on runs that weren't added for it."]}}